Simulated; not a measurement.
{"formula": "CaSnO3", "space_group": "Pnma", "property": "point defect", "of": {"defect": "Li on Ca's site"}, "method": {"name": "DD-RSH-CAM supercell at one k-point, with the atoms held where r²SCAN left them after a search in PBEsol, and corrected for its size", "program": "VASP 6.6.1, with our DFT code for the band gap and the permittivities, and pydefect 0.10.1 for the correction", "known_error": "Four deep acceptors' levels were 0.4 to 1.2 eV deeper than measured."}, "notes": ["Charges from +3 to −1 were calculated, in a supercell of 80 atoms whose images lie 11.0 Å apart. There, at one mean-value k-point, away from Γ, VASP relaxed 15 defect structures with PBEsol, and then, with r²SCAN, the best at each charge that the defect held. A relaxation stops, often at its first step in the second functional, once it is predicted to gain under 4 meV more in the first or 8 meV in the second, and that gain is counted. One that runs out of steps may have up to 50 meV left. The size correction (after Kumagai and Oba) uses a static permittivity of 14 to 21 by axis.", "Only the nearest neighbours are listed, so longer bonds may be left out.", "In our tests on nine oxides of Zn, Cd or main-group metals, DD-RSH-CAM's gap was always wider than the measured one, by 0.7 eV on average. So this gap may be too wide, and levels may lie nearer one edge or both than is given.", "The remaining notes are on the crystal's structure and ground state.", "The gap in r²SCAN is typically 20 to 30% too narrow, by our tests."], "caution": "Some of these results are doubtful; see the notes after them.", "values": {"host_band_gap_eV": 5.49, "stable_charges": null, "transition_levels": [{"charges": "+2/0", "above_valence_band_eV": null, "below_conduction_band_eV": null}, {"charges": "0/-1", "above_valence_band_eV": 2.09, "below_conduction_band_eV": 3.41}]}, "structure": {"cell": {"a": 5.684, "b": 7.894, "c": 5.513}, "sites": [["Ca", "4c", 0.0533, 0.25, 0.4859], ["Sn", "4a", 0, 0, 0], ["O", "4c", 0.4614, 0.25, 0.6036], ["O", "8d", 0.2013, 0.5543, 0.6979]], "relaxed_in": "r²SCAN", "starting_structure": "a measured one from the Crystallography Open Database"}, "ground_state": {"method": "r²SCAN", "program": "our DFT code", "energy_above_hull_meV_per_atom": 0, "magnetic_order": "none"}, "notes_on_the_results": {"notes": ["VASP then ran DD-RSH-CAM on five of the defect's structures and on the perfect cell, with the atoms held. Those are the states that were stable in r²SCAN or might become so, and the hybrid hasn't tested any other charge. The valence-band top is the perfect cell's highest level, moved by r²SCAN's step from its k-point to the true top, and the gap of 5.5 eV is DD-RSH-CAM's by our DFT code. These values leave out spin–orbit coupling, which hardly changes the ground state's gap. DD-RSH-CAM's share of exact exchange falls from 100% at short range to 25% at long range, which is the inverse of the crystal's electronic permittivity, and is half way between at 0.3 Å.", "The study in r²SCAN has these doubts. The closed shell at a charge of +1 came out unstable beside a stable open one, from whose structure it wasn't started. So a lower form or spin of it may have been missed, and its energy and levels aren't settled. By this method a hole also traps itself in the perfect crystal, by 0.58 eV, so no more than the rest of its depth binds it to the defect. The hybrid ran only on its structures, so a level beside a charge of +1 isn't settled here either.", "As the Fermi level rises through the gap, the defect's charge seems to go from +2 to 0, then −1. (+2/0) isn't settled, and came out 1.49 eV above the valence-band top and 4.01 eV below the conduction-band bottom. It takes more than one electron at once (negative U), and there the charge +1 lies 0.22 eV higher. (0/−1) lies 2.09 eV above the valence-band top and 3.41 eV below the conduction-band bottom.", "Counting from the valence-band top, the study from r²SCAN's energies, in HSE06's gap of 4.2 eV, has (+2/0) unsettled at 0.38 eV; (0/−1) at 1.20 eV. That puts (0/−1) 2.99 eV below HSE06's conduction-band bottom. That study's energy at a charge of 0 isn't plain r²SCAN's, whose self-interaction tends to spread a carrier. The trapped hole's energy is taken from its orbital, as calculated in the same structure without that carrier. Not all of that study's levels are settled.", "At a charge of −1, it has 3 O at 2.03 Å, where Ca had 8 O at 2.32 to 2.80 Å (of which 5 O are now 3.08 to 3.34 Å away), and lies 0.7 Å off the site. At a charge of 0, with one unpaired electron and 86% of the atoms' spin on one O, it has 3 O at 1.99 to 2.03 Å, where Ca had 8 O at 2.32 to 2.80 Å (of which 5 O are now 3.19 to 3.35 Å away), and lies 0.8 Å off the site. At a charge of +2, with one unpaired electron and 70% of the atoms' spin on one O, it has 4 O at 1.93 to 2.91 Å, where Ca had 8 O at 2.32 to 2.80 Å (of which 4 O are now 2.95 to 3.28 Å away), and lies 0.6 Å off the site, and one O atom has moved 1.5 Å off its site.", "At a charge of +2, DD-RSH-CAM leaves a force of 1.4 eV/Å, net of any in the perfect cell, on an atom, so that state might gain up to some tenths of an eV by relaxing. With self-interaction taken out, the study in r²SCAN traps a hole 1.20 eV from the valence-band top, at a charge of 0. Methods can differ by half an eV or more on such a carrier, even on one structure."]}, "run_times": {"this_property": ["Our DFT code, r²SCAN DFPT permittivity and Born charges with their ground state (20 atoms, 36 k-points, further k-points of its own for the field's response): 19 s on 16 vCPUs (AMD EPYC).", "Our DFT code, RPA@r²SCAN dielectric matrix at one q-point with its ground state (20 atoms, 2 k-points, 1,032 empty bands, 150 eV screening cutoff): 15 s on 16 vCPUs (AMD EPYC).", "Our DFT code, DD-RSH-CAM single point (20 atoms, 24 k-points): 42 s on 16 vCPUs (AMD EPYC).", "Our DFT code, DD-RSH-CAM's screened stand-in single point with band energies (20 atoms, 24 k-points, bands at 3 k-points): 63 s on 16 vCPUs (AMD EPYC).", "Our DFT code, r²SCAN single point (20 atoms, 36 k-points): 11 s on 4 vCPUs (AMD EPYC).", "Our DFT code, HSE06 single point with band energies (20 atoms, 24 k-points, bands at 3 k-points): 56 s on 16 vCPUs (AMD EPYC).", "Our DFT code, r²SCAN single point with band energies (20 atoms, 90 k-points, bands at 4 k-points): 15 s on 4 vCPUs (AMD EPYC).", "Our DFT code, r²SCAN DFPT Γ-point phonons, permittivity and Born charges with their ground state (20 atoms, 36 k-points, further k-points of its own for the field's response): 36 s on 16 vCPUs (AMD EPYC).", "pydefect, finite-size charge corrections, 30 runs: 2 to 3 s each on 4 vCPUs (AMD EPYC), summing to 72 s.", "Its runs, timed or not, include those on the perfect crystal, and the semilocal search for the defect's structures."]}}